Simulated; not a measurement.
{"formula": "SrBe2N2", "space_group": "I4/mcm", "property": "Raman spectrum", "method": {"name": "harmonic modes at Γ, from force constants, Born charges and Raman tensors by perturbation theory in r²SCAN, with Placzek's formula for a powder's areas at 532 nm and 300 K, off resonance", "program": "The DFT code, with our own scripts for the modes, their symmetries and their areas", "known_error": "In our tests on 40 insulators, half of 110 measured Raman lines were met within 1.4%, and nine in ten within 7%; the line of largest area was the one that is measured strongest in 8 of 10 crystals (whose spectra we took from memory), and no efficiency was set against a measured one."}, "notes": ["Strongest means of largest area. Widths aren't calculated, and a narrow line may stand taller.", "Only a few kinds of bond are examined in naming a mode's motion, so it may also stretch others.", "The remaining notes are on the crystal's structure and ground state.", "The gap in r²SCAN is typically 20 to 30% too narrow, by our tests."], "caution": "Some of these results are doubtful; see the notes after them.", "values": {"lines_allowed_by_symmetry": 9, "strongest_line_cm-1": 1045, "strongest_line_percent_of_area": 31, "strongest_line_efficiency_1e-9_per_cm_per_sr": 22, "total_efficiency_1e-9_per_cm_per_sr": 71, "lines": [{"frequency_cm-1": 125, "symmetry": "Eg", "area_percent_of_strongest": 36, "kinetic_energy_and_motion": "Sr 96%"}, {"frequency_cm-1": 214, "symmetry": "Eg", "area_percent_of_strongest": 43, "kinetic_energy_and_motion": "N 90%"}, {"frequency_cm-1": 290, "symmetry": "B1g", "area_percent_of_strongest": 95, "kinetic_energy_and_motion": "N 84%, Be 16%"}, {"frequency_cm-1": 564, "symmetry": "Eg", "area_percent_of_strongest": 6, "kinetic_energy_and_motion": "Be 88%"}, {"frequency_cm-1": 659, "symmetry": "A1g", "area_percent_of_strongest": 4, "kinetic_energy_and_motion": "N 65%, Be 35%"}, {"frequency_cm-1": 695, "symmetry": "B1g", "area_percent_of_strongest": 16, "kinetic_energy_and_motion": "Be 84%, N 16%; stretches Be–N"}, {"frequency_cm-1": 836, "symmetry": "B2g", "area_percent_of_strongest": 23, "kinetic_energy_and_motion": "N 68%, Be 32%; stretches Be–N"}, {"frequency_cm-1": 1033, "symmetry": "B2g", "area_percent_of_strongest": "<1", "kinetic_energy_and_motion": "Be 68%, N 32%; stretches Be–N"}, {"frequency_cm-1": 1045, "symmetry": "A1g", "area_percent_of_strongest": 100, "kinetic_energy_and_motion": "Be 65%, N 35%; stretches Be–N"}], "optical_modes_by_where_symmetry_allows_them": {"Raman": "2A1g + 2B1g + 2B2g + 3Eg", "infrared": "2A2u + 4Eu", "neither Raman nor infrared": "3A2g + 2B1u"}, "mean_electronic_permittivity": 4.66}, "structure": {"cell": {"a": 5.598, "c": 7.564}, "sites": [["Sr", "4a", 0, 0, 0.25], ["Be", "8h", 0.127, 0.627, 0], ["N", "8h", 0.3321, 0.8321, 0]], "relaxed_in": "r²SCAN", "starting_structure": "a measured one from the Crystallography Open Database"}, "ground_state": {"method": "r²SCAN", "program": "dft", "energy_above_hull_meV_per_atom": 0, "magnetic_order": "none"}, "notes_on_the_results": {"notes": ["The line at 290 cm⁻¹ is 95% as strong as the strongest, so a small error could make them change places.", "In the vibration at 1045 cm⁻¹, with the largest move of an atom taken as 0.1 Å, the first-order changes of length include −0.11 to +0.16 Å for Be–N (1.62 to 1.67 Å long, and changing most at 1.62).", "With a least direct gap of only 2.46 eV in r²SCAN, the Raman strengths are rough, and in our test a gap of 1.2 eV gave ZnO the wrong strongest line. They grow fast as a gap narrows, so any error in the gap shows in them, and a laser of 2.33 eV that is near the real gap, or above it, gives other strengths, by resonance.", "A separate calculation of its harmonic spectrum, by frozen waves, found no imaginary mode at its own wavevectors."]}, "run_times": {"this_property": ["r²SCAN DFPT Γ-point phonons, permittivity and Born charges with their ground state (10 atoms, 5×5×5 k-mesh, further k-points of its own for the field's response): 14 s on 16 vCPUs (AMD EPYC).", "r²SCAN DFPT Raman tensors and χ⁽²⁾ with their ground state (10 atoms, 5×5×5 k-mesh, further k-points of its own for the field's response): 28 s on 16 vCPUs (Intel Xeon).", "Together these used 11 vCPU-minutes."]}}